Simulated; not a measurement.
{"formula": "LiCo6P4", "space_group": "P-6m2", "property": "Bader charges", "method": {"name": "r²SCAN, with Bader's analysis of the density", "program": "our DFT code", "known_error": "In our tests on over 100 crystals, our DFT code's and VASP's mean charges of an element differed by 0.01 e in the median, and by about 0.3 e at most, in perchlorates, where our DFT code's match a calculation with all the electrons."}, "notes": ["Sites are numbered by element in the order of the structure's list, and are given only where an element's atoms differ by 0.05 e or more.", "A Bader charge is not an oxidation state: in a salt it's usually smaller, and in an alloy it also counts how the atoms share the space.", "Our own script averages the atoms' charges, and gives any maximum of the density on a bond between two like atoms of a non-metal or metalloid to those atoms.", "Electrons between the atoms, as in an electride, count as an atom's unless the density has a maximum there.", "The remaining notes are on the crystal's structure and ground state.", "r²SCAN can give a metal moments that are too large, or that the real one lacks, and can choose the wrong order."], "structure": {"cell": {"a": 6.481, "c": 3.316}, "sites": [["Li", "1a", 0, 0, 0], ["Co", "3j", 0.5359, 0.4641, 0], ["Co", "3k", 0.2006, 0.7994, 0.5], ["P", "1c", "1/3", "2/3", 0], ["P", "3k", 0.8183, 0.1817, 0.5]], "relaxed_in": "r²SCAN", "starting_structure": "a calculated one from the Materials Project"}, "values": {"mean_charges_e": {"Li": 0.88, "Co": 0.17, "P": -0.48}, "charges_of_unlike_sites_e": {"Co1": 0.26, "Co2": 0.09}, "mean_basin_volumes_Å3": {"Li": 3.2, "Co": 10.1, "P": 14.1}}, "ground_state": {"method": "r²SCAN", "program": "our DFT code", "energy_above_hull_meV_per_atom": 0, "magnetic_order": "antiferromagnetic"}, "run_times": {"this_property": ["Our DFT code, r²SCAN single point with Bader charges (22 atoms, 512 k-points, spin-polarised): 3.4 min on 16 vCPUs (AMD EPYC)."]}}